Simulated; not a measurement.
{"formula": "KAuS", "space_group": "Cmcm", "property": "band gap", "method": {"name": "HSE06, without phonons or spin–orbit coupling, but for the values that name the coupling", "program": "dft", "known_error": "In our tests on 150 semiconductors to which it gave 1 to 4 eV, HSE06 missed the measured gap by 0.3 eV on average, and was up to about 1 eV too narrow in ionic ones."}, "notes": ["HSE06's band edges were sought on its k-mesh, at points where the ground state's bands lie at or near their edges, and where its own levels pointed to a narrower gap. So a place that symmetry doesn't fix is usually taken from those bands, and is only rough.", "The change that spin–orbit coupling makes to the gap is from HSE06 made self-consistent with it.", "In our tests on 16 gaps under 4 eV, HSE06 with the coupling was 0.2 eV narrower than measured on average, and it can be 1 eV narrower in an ionic crystal.", "Coordinates of k are in the reciprocal axes of the conventional cell."], "caution": "The crystal's structure or ground state is in some doubt; see the notes after the results.", "structure": {"cell": {"a": 6.237, "b": 7.841, "c": 6.446}, "sites": [["K", "4c", 0, 0.3723, 0.25], ["Au", "4a", 0, 0, 0], ["S", "4c", 0, 0.7872, 0.25]], "relaxed_in": "r²SCAN+rVV10", "starting_structure": "a measured one from the Crystallography Open Database"}, "values": {"band_gap_eV": 2.99, "gap_type": "indirect", "valence_top_at": "zone-boundary point k = (0, 1, 0)", "conduction_bottom_at": "near k = (0, 0.1, 0)", "least_direct_gap_eV": 3.25, "least_direct_gap_at": "Γ", "band_gap_with_spin_orbit_eV": 2.83, "least_direct_gap_with_spin_orbit_eV": 3.08}, "ground_state": {"method": "r²SCAN+rVV10", "program": "dft", "energy_above_hull_meV_per_atom": 0, "band_gap_eV": 2.38, "band_gap_with_spin_orbit_eV": 2.22, "magnetic_order": "none"}, "notes_on_the_results": {"notes": ["The remaining notes are on the crystal's structure and ground state.", "Only estimates put some other structures of this formula higher, so one may still be lower. They rest partly on a stored DFT result in the DFT code's r²SCAN, shifted by a fit to the scale of the DFT code's r²SCAN+rVV10, and partly on a structure that a learned potential relaxed, and DFT didn't."]}, "run_times": {"this_property": ["HSE06 single point with band energies, 2 runs (6 atoms): 9 s (32 k-points, bands at 2 k-points) and 13 s (64 k-points, bands at 3 k-points) on 16 vCPUs (AMD EPYC).", "HSE06+SOC single point with band energies (6 atoms, 32 k-points, bands at 2 k-points): 60 s on 16 vCPUs (AMD EPYC).", "Together these used 22 vCPU-minutes."]}}